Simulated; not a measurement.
{"subject": "Diffusion of one Ir adatom on Zr(0001)", "series": ["Adatoms on Zr(0001), in which the adatom changes", "Ir adatoms on metals' close-packed faces, in which the substrate's metal changes"], "substrate": "The cell has Zr₆₄ and one adatom, in 12.74 × 12.74 Å at 60°, and is 22.8 Å high. It was cut from the hcp crystal (a = 3.185 Å in PBEsol, and r²SCAN+rVV10's c/a of 1.589), with close-packed rows along x, and its lowest 32 atoms are held. The clean slab was relaxed in each semilocal method, also from one random shake, which found nothing lower by over 0.02 eV. No other reconstruction was tried, whatever the real face does.", "method": {"PBEsol": "Plane-wave PAW in the DFT code, with a cutoff of 420 eV (the middle of a smooth one), 3 × 3 k-points centred on Γ, Gaussian smearing of 0.15 eV extrapolated to zero, and a dipole correction. Sites and saddles were run without spin, unless a test of each found a lower magnetic state. Each site and saddle is converged to 0.03 eV/Å on DFT's own forces, and each saddle's DFT curvature along its path is negative or nearly zero, unless a doubt says otherwise. Forces had an SCF tolerance of 1e-6 eV an atom, which is looser than the default. Each energy had the default, and the program's search for lower electronic states. In a magnetic slab that search keeps the order of the slab's moments.", "r²SCAN+rVV10": "Converged in the same way at its own lattice constant (+1.5%), with a cutoff of 570 eV. PBEsol's points didn't give its barriers, so it had a search of its own, from those paths.", "RPBE": "Converged in the same way at its own lattice constant (+2.4%), with a cutoff of 420 eV. PBEsol's points didn't give its barriers, so it had a search of its own, from those paths.", "search": "The learned potential PET-MAD-S v1.6.0 and then PET-OMAD-S v1.0.0, corrected to this case's 29 PBEsol points, proposed the structures. From 6 unlike places it found 1 site and traced 1 path between sites, and 1 exchange with one surface atom, of which DFT followed the lowest if it came within about 0.6 eV of the hops. Every energy here is DFT's, but which sites a saddle joins, and the stability of each point in other directions, rest on that corrected potential.", "left_out": "The energies have no zero-point or thermal part, and no spin–orbit coupling. The cell is neutral, and the surface has no defects but those named."}, "known_errors": ["Against 87 measured barriers on flat faces, mostly of metals, r²SCAN+rVV10's median error is 26% (0.08 eV), more often too high than too low, which misses our mark of 20%. Between cases that share an adatom or a substrate and differ by over 0.1 eV, it has the right order in 169 of 186 pairs, with a mean error of 47% of the mean difference. The measurements have errors too, and those of different laboratories sometimes differ severalfold. On the 67 that all three have, the median errors are 25% in r²SCAN+rVV10, 26% in PBEsol and 19% in RPBE.", "Against 26 measured adsorption energies of metal atoms, nearly all on metals, r²SCAN+rVV10's median error is 26% (0.53 eV; always guessing the measured median gives 15%), and it binds too strongly in 21. That misses our mark of 10%.", "A harder search from other starts, begun on another potential, was made for 24 random cases of this sort. It changed none of 31 barriers by over 0.03 eV, and 2 more had a value in only one of the searches. Rearranged structures are only met by chance, and it met one over 0.1 eV below the usual search's lowest in 1 of those cases. In one its lowest site was 1.6 eV (20%) higher.", "In 15 random cases on flat metals, two more layers with a finer k-mesh and more vacuum changed barriers by a mean of 0.01 eV (2% of their mean size) and at most 0.03 eV, and adsorption energies by a mean of 0.04 eV (1% or less of their mean size) and at most 0.14 eV. In 1 case the larger cell gave no barrier. In one more the two cells' lowest sites were unlike structures, 2.8 eV apart.", "In 11 random cases on flat metals, a wider cell changed barriers by a mean of 0.01 eV (3% of their mean size) and at most 0.07 eV, and adsorption energies by a mean of 0.04 eV (1% of their mean size) and at most 0.11 eV. In one more the two cells' lowest sites were unlike structures, 1.1 eV apart."], "meanings": "An adsorption energy is from the clean slab and the free atom, and is negative where the atom binds. A barrier for hopping is the highest saddle on the lowest route that was found from the adatom's lowest site to a copy of it, less that site's energy. A structure counts as rearranged, and not as a site, if an atom of the slab has left its place, or if the adatom lies over 2 Å below where it would touch the slab from above (by covalent radii). In an exchange the adatom takes a surface atom's place, and that atom becomes the adatom. Its barrier also counts from the lowest site.", "doubts": ["Some of these results are doubtful; see the notes after them."], "energies_eV": {"barrier for hopping, in the easiest direction": {"PBEsol": 0.457, "r²SCAN+rVV10": 0.432, "RPBE": 0.382}, "barrier for exchange with a surface atom": {"PBEsol": 0.932, "r²SCAN+rVV10": 1.117}, "adsorption energy": {"PBEsol": -9.08, "r²SCAN+rVV10": -8.242, "RPBE": -7.667}}, "agreement_between_methods": ["The barrier for hopping spans 0.075 eV among these 3 methods, or 18% of their mean size.", "The adsorption energy spans 1.413 eV among these 3 methods, or 17% of their mean size.", "Of the easiest hop and exchange, the easiest hop is lower in PBEsol and r²SCAN+rVV10.", "They agree on the sign of each energy that more than one of them gives."], "rates_per_second": {"about": "At 25, 100, 250 and 400 °C, for crossing one copy of that saddle from the site that its barrier counts from, by transition-state theory with no tunnelling or recrossing. Every method takes PBEsol's prefactors, which treat the adatom alone, on a held slab, as a quantum harmonic oscillator. The prefactors haven't been checked against measurements, and an error of 0.1 eV in a barrier changes a rate 49-fold at 25 °C and 5.6-fold at 400 °C.", "hopping, in the easiest direction": {"prefactor": "2.6e12, 2.6e12, 2.6e12, 2.6e12 (from vibrations of 2.4, 2.5 and 4.8 THz at the site, and 2.4 and 4.6 THz across the saddle)", "PBEsol": "4.9e4, 1.7e6, 1.0e8, 9.7e8", "r²SCAN+rVV10": "1.3e5, 3.8e6, 1.8e8, 1.5e9", "RPBE": "9.0e5, 1.8e7, 5.4e8, 3.5e9", "fastest_over_slowest": "19, 10, 5.3, 3.6"}, "exchange with a surface atom": {"prefactor": "2.6e12, 2.6e12, 2.6e12, 2.6e12 (assumed to be that for hopping in the easiest direction, so these rates may be tenfold off or more)", "PBEsol": "4.6e-4, 6.7e-1, 2.7e3, 2.7e5", "r²SCAN+rVV10": "3.4e-7, 2.1e-3, 4.5e1, 1.1e4", "fastest_over_slowest": "1.3e3, 3.2e2, 61, 24"}}, "routes_in_PBEsol": {"barrier for hopping, in the easiest direction": "Routes of this height span the whole plane. On the corrected potential one of them has 1 move, of 3.2 Å, and advances by (3.2, 0.0) Å.", "barrier for exchange with a surface atom": "On the corrected potential the Zr atom that is pushed out ends 2.4 Å from where the adatom was."}, "sites_and_saddles_in_PBEsol": {"lowest site": {"place": "an fcc hollow (above no atom of the second layer)", "nearest_neighbours_A": "3 Zr at 2.51", "height_over_the_clean_slab's_outermost_atom_A": 1.69, "most_displaced_atom_of_the_slab": "Zr, by 0.10 Å", "adatom's_Hirshfeld_moment_muB": 0.0, "change_in_the_work_function_eV": -0.01, "atoms_around_the_adatom_A": "Ir 0.00 0.00 0.00; Zr 1.57 0.91 -1.72; Zr -0.02 -1.84 -1.71; Zr -1.60 0.91 -1.71; Zr 3.14 -1.83 -1.63; Zr -0.02 3.64 -1.63; Zr -3.19 -1.83 -1.64"}, "saddle of the hop": {"energy_over_the_lowest_site_eV": 0.457, "place": "0.2 Å from an hcp hollow (above an atom of the second layer)", "nearest_neighbours_A": "1 Zr at 2.47, 2 Zr at 2.55", "height_over_the_clean_slab's_outermost_atom_A": 1.75, "most_displaced_atom_of_the_slab": "Zr, by 0.14 Å", "adatom's_Hirshfeld_moment_muB": 0.0, "change_in_the_work_function_eV": 0.0, "adatom's_rough_share_of_the_motion_along_the_path": 0.61, "atoms_around_the_adatom_A": "Ir 0.00 0.00 0.00; Zr 0.00 1.61 -1.88; Zr -1.55 -1.19 -1.64; Zr 1.55 -1.19 -1.64; Zr 3.19 1.59 -1.65; Zr -3.19 1.59 -1.65"}, "saddle of the exchange": {"energy_over_the_lowest_site_eV": 0.932, "nearest_neighbours_A": "2 Zr at 2.49, 1 Zr at 2.57, 1 Zr at 2.67, 1 Zr at 2.82", "height_over_the_clean_slab's_outermost_atom_A": 0.63, "most_displaced_atom_of_the_slab": "Zr, by 1.14 Å, with its neighbours 1 Ir at 2.49, 2 Zr at 2.73, 1 Zr at 2.96, 1 Zr at 3.21, 1 Zr at 3.23 Å", "adatom's_Hirshfeld_moment_muB": 0.0, "change_in_the_work_function_eV": -0.02, "adatom's_rough_share_of_the_motion_along_the_path": 0.26, "atoms_around_the_adatom_A": "Ir 0.00 0.00 0.00; Zr 1.89 -1.59 -0.28; Zr -0.94 2.23 -0.58; Zr -2.42 -0.77 -0.39; Zr -0.34 -0.13 -2.65; Zr 2.27 1.58 -0.54; Zr -0.55 -3.22 -0.63; Zr 2.64 -0.01 -3.09"}, "end of the exchange": {"nearest_neighbours_A": "1 Zr at 2.42, 1 Zr at 2.70, 1 Zr at 2.74, 1 Zr at 2.82, 1 Zr at 2.84", "height_over_the_clean_slab's_outermost_atom_A": -0.29, "most_displaced_atom_of_the_slab": "Zr, by 1.99 Å, with its neighbours 1 Ir at 2.42, 1 Zr at 2.99, 1 Zr at 3.02 Å", "place": "in the place of the atom that it pushed out", "adatom's_Hirshfeld_moment_muB": 0.0, "change_in_the_work_function_eV": -0.42, "atoms_around_the_adatom_A": "Ir 0.00 0.00 0.00; Zr 1.18 -0.45 2.07; Zr -1.17 1.09 -2.18; Zr -1.02 -2.52 0.39; Zr -2.79 0.11 0.37; Zr 0.55 -1.69 -2.22; Zr 1.69 2.41 0.32; Zr -1.23 2.87 0.31; Zr 2.00 0.99 -2.28; Zr 2.07 -2.64 0.18; Zr 3.41 0.02 0.14; Zr -2.64 -1.68 -2.06"}}, "in_the_other_searches": {"r²SCAN+rVV10": {"lowest site": {"place": "an fcc hollow (above no atom of the second layer)", "nearest_neighbours_A": "3 Zr at 2.52", "size_of_the_adatom's_moment_muB": 0.07}, "saddle of the easiest hop": {"place": "0.3 Å from an hcp hollow (above an atom of the second layer)", "nearest_neighbours_A": "1 Zr at 2.48, 1 Zr at 2.56, 1 Zr at 2.57", "size_of_the_adatom's_moment_muB": 0.08}}, "RPBE": {"lowest site": {"place": "an fcc hollow (above no atom of the second layer)", "nearest_neighbours_A": "3 Zr at 2.55", "size_of_the_adatom's_moment_muB": 0.0}, "saddle of the easiest hop": {"place": "an hcp hollow (above an atom of the second layer)", "nearest_neighbours_A": "1 Zr at 2.55, 1 Zr at 2.56, 1 Zr at 2.59", "size_of_the_adatom's_moment_muB": 0.0}}}, "clean_surface": {"work_function_eV": {"PBEsol": 4.28, "r²SCAN+rVV10": 4.06, "RPBE": 4.03}, "top_layer's_d_band_centre_from_the_Fermi_level_eV": {"PBEsol": {"Zr": 1.35}}, "largest_Hirshfeld_moment_of_an_atom_muB": {"PBEsol": 0.0, "r²SCAN+rVV10": 1.06, "RPBE": 0.62}}, "free_atom": {"moment_muB": {"PBEsol": 3.0, "r²SCAN+rVV10": 3.0, "RPBE": 3.0}}, "notes_on_the_results": {"doubts": ["The search met a structure in which the atom has gone beneath the surface, or displaced or reacted with its atoms, and which is 0.47 eV lower in r²SCAN+rVV10 and 0.21 eV lower in RPBE. So any barriers are those of a metastable adatom, and the barrier to that structure, which wasn't calculated, may be lower.", "At the saddle of the exchange an atom far from the adatom has moved by 0.4 Å, so its energy probably depends on the cell's size.", "For the lowest site, saddle of the hop and clean slab, the program warned in RPBE that it couldn't confirm the electronic state as the lowest.", "The clean slab is magnetic in r²SCAN+rVV10 (up to 1.06 μB on an atom) and RPBE (up to 0.62 μB on an atom), but not in PBEsol. That magnetism may be an error of the functional, which its values then carry."]}, "run_times": ["r²SCAN+rVV10 relaxation of a bulk metal in the DFT code (2 atoms): 15 s on 8 vCPUs (AMD EPYC).", "r²SCAN+rVV10 relaxation of a clean slab (64 atoms): 4,417 s on 16 vCPUs (AMD EPYC).", "PBEsol relaxation of a bulk metal in the DFT code (2 atoms): 10 s on 8 vCPUs (AMD EPYC).", "PBEsol relaxation of a clean slab, 2 runs (64 atoms): 70 to 541 s each on 16 vCPUs (AMD EPYC).", "search for sites and paths on the learned potential PET-MAD-S v1.6.0 (65 atoms): 476 s on 8 vCPUs (AMD EPYC).", "PBEsol single points that steer the search in the DFT code, 8 runs (65 atoms): 15 to 21 s each on one H100.", "search for sites and paths on the learned potential PET-OMAD-S v1.0.0, corrected to the DFT points so far, 9 runs (65 atoms): 71 to 388 s each on 8 vCPUs (AMD EPYC, Intel Xeon).", "PBEsol points that settle a minimum, and its search for lower states, in the DFT code, 2 runs (65 atoms): 34 to 35 s each on one H100.", "PBEsol points that settle a saddle, and its search for lower states, in the DFT code, 2 runs (65 atoms): 41 to 52 s each on one H100.", "PBEsol single point of a clean slab, with the search for lower states, in the DFT code (64 atoms): 431 s on 16 vCPUs (AMD EPYC).", "PBEsol states of a free atom in the DFT code (1 atoms): 30 s on 8 vCPUs (AMD EPYC).", "PBEsol single points for the adatom's vibrations in the DFT code, 2 runs (65 atoms): 20 to 21 s each on one H100.", "r²SCAN+rVV10 single point of a clean slab, with the search for lower states, in the DFT code (64 atoms): 46 s on one H100.", "r²SCAN+rVV10 states of a free atom in the DFT code (1 atoms): 242 s on 8 vCPUs (AMD EPYC).", "r²SCAN+rVV10 points that settle a minimum, and its search for lower states, in the DFT code, 2 runs (65 atoms): 99 to 106 s each on one H100.", "r²SCAN+rVV10 points that settle a saddle, and its search for lower states, in the DFT code, 2 runs (65 atoms): 112 to 222 s each on one H100.", "r²SCAN+rVV10 single points that steer the search in the DFT code, 2 runs (65 atoms): 26 to 69 s each on one H100.", "RPBE relaxation of a bulk metal in the DFT code (2 atoms): 9 s on 8 vCPUs (AMD EPYC).", "RPBE relaxation of a clean slab, 2 runs (64 atoms): 153 to 916 s each on 16 vCPUs (Intel Xeon).", "RPBE single point of a clean slab, with the search for lower states, in the DFT code (64 atoms): 1,692 s on 16 vCPUs (Intel Xeon).", "RPBE states of a free atom in the DFT code (1 atoms): 49 s on 8 vCPUs (AMD EPYC).", "RPBE points that settle a minimum, and its search for lower states, in the DFT code, 3 runs (65 atoms): 50 to 54 s each on one H100.", "RPBE points that settle a saddle, and its search for lower states, in the DFT code, 2 runs (65 atoms): 68 to 154 s each on one H100.", "RPBE single points that steer the search in the DFT code, 2 runs (65 atoms): 22 to 39 s each on one H100."]}